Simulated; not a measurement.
{"formula": "K2Mn2C12O12·2H2O", "space_group": "P2_1/c", "property": "refractive index and optical absorption", "method": {"name": "r²SCAN+rVV10 by independent particles, moved to HSE06's gap, without excitons, local fields, phonons or spin–orbit coupling", "program": "dft", "known_error": "We have no test on magnets, and in our tests on 54 other crystals with direct gaps over 1.2 eV, it missed the refractive index measured below the gap by 3% on average."}, "notes": ["In a magnet one shift for all transitions is crude, and those within an ion's own shell, which colour many such crystals, are missing.", "The onsets share the error of HSE06's gap. In our tests on eight chalcogenides of divalent manganese, HSE06 missed the measured gap by 0.3 eV on average, and was about 1 eV too narrow in the one oxide.", "Coordinates of k are in the reciprocal axes of the conventional cell.", "The remaining notes are on the crystal's structure and ground state.", "Without a U, the gap in r²SCAN+rVV10 of a compound with moments on an open d shell can be several times too narrow.", "r²SCAN+rVV10 can choose the wrong magnetic order, or give one to a crystal that really has none."], "caution": "The crystal's structure or ground state is in some doubt; see the notes after the results.", "values": {"refractive_index_at_long_wavelengths": 1.75, "electronic_permittivity": 3.07, "refractive_index_at_589_nm": 1.79, "refractive_index_at_589_nm_by_polarisation": {"along b": 1.76, "along c": 1.79, "perpendicular to the bc plane": 1.83}, "birefringence_at_long_wavelengths": 0.066, "birefringence_at_589_nm": 0.074, "abbe_number": 23, "onset_of_direct_absorption_at_1_per_μm_eV": 3.29, "onset_above_band_gap_eV": 0.01, "onset_of_direct_absorption_at_10_per_μm_eV": 3.32, "direct_absorption_at_589_nm_per_μm": 0, "efficiency_of_an_ideal_solar_cell_0.5_μm_thick_by_direct_absorption_percent": 1.0}, "structure": {"cell": {"a": 8.35, "b": 10.812, "c": 9.304, "beta": 118.47}, "sites": [["K", "4e", 0.1154, 0.1747, 0.1237], ["Mn", "4e", 0.4162, 0.5966, 0.6825], ["H", "4e", 0.4156, 0.2478, 0.0244], ["H", "4e", 0.3719, 0.1134, 0.4795], ["C", "4e", 0.0531, 0.5618, 0.9001], ["C", "4e", 0.1166, 0.6166, 0.7874], ["C", "4e", 0.121, 0.0107, 0.6684], ["C", "4e", 0.173, 0.5537, 0.0675], ["C", "4e", 0.2438, 0.0313, 0.8487], ["C", "4e", 0.3444, 0.6287, 0.1328], ["O", "4e", 0.0359, 0.7066, 0.7003], ["O", "4e", 0.2477, 0.5555, 0.7876], ["O", "4e", 0.2047, 0.5222, 0.4478], ["O", "4e", 0.3244, 0.7346, 0.0703], ["O", "4e", 0.373, 0.1073, 0.8872], ["O", "4e", 0.3877, 0.1744, 0.5617], ["O", "4e", 0.4937, 0.5873, 0.2424]], "relaxed_in": "r²SCAN+rVV10", "starting_structure": "a calculated one from the Materials Cloud three-dimensional crystals database, as copied in the data set Massive Atomic Diversity"}, "ground_state": {"method": "r²SCAN+rVV10", "program": "dft", "energy_above_hull_meV_per_atom": 127, "magnetic_order": "antiferromagnetic"}, "notes_on_the_results": {"notes": ["Every transition is moved up by 1.54 eV, which makes the least direct gap 3.29 eV, as in HSE06. That is also its band gap, to within 0.02 eV.", "The transition across r²SCAN+rVV10's least direct gap, at the zone-boundary point k = (0.5, 0.5, 0), is weak: its Kane energy 2|p|²/m is 0.02 eV, as a mean over polarisations. That is summed over the 2 transitions within about 0.03 eV of the lowest. The first transition at that point whose mean Kane energy is 1 eV or more lies 2.96 eV higher. But absorption is strong just above that gap, so the transition across the least direct gap doesn't describe the edge.", "Up to 10 eV, the mean ε₂, smoothed by 0.1 eV, has 6 peaks, of which the lowest in energy and the most prominent are 0.52 at 4.1 eV, 2.7 at 5.5 eV, 2.5 at 6.2 eV and 2.5 at 8.9 eV.", "The remaining notes are on the crystal's structure and ground state.", "The crystal's relaxation moved far from the starting structure."]}, "run_times": {"this_property": ["HSE06 single point with band energies (68 atoms, 12 k-points, bands at 7 k-points, spin-polarised): 3.1 min on 32 vCPUs (Intel Xeon).", "r²SCAN+rVV10 single point with independent-particle optics (68 atoms, 60 k-points, 377 bands, k·p interpolation between the k-points, spin-polarised): 8.4 min on 16 vCPUs (Intel Xeon).", "r²SCAN+rVV10 single point with independent-particle optics (68 atoms, 60 k-points, 1 k-point for the optics, 110 empty bands, spin-polarised): 11 min on 16 vCPUs (Intel Xeon).", "Together these used 6.7 vCPU-hours."]}}